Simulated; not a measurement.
{"formula": "HoAsO4", "space_group": "I4_1/amd", "property": "point defect", "of": {"defect": "As vacancy"}, "method": {"name": "HSE06 supercell at one k-point, with the atoms held where r²SCAN left them after a search in PBEsol, and corrected for its size", "program": "VASP 6.6.1, with our DFT code for the band gap and the permittivities, and pydefect 0.10.1 for the correction"}, "notes": ["Charges from +3 to −5 were calculated, in a supercell of 72 atoms whose images lie 9.9 Å apart. There, at one mean-value k-point, away from Γ, VASP relaxed 64 defect structures with PBEsol, and then, with r²SCAN, the best at each charge that the defect held. A relaxation stops, often at its first step in the second functional, once it is predicted to gain under 4 meV more in the first or 8 meV in the second, and that gain is counted. One that runs out of steps may have up to 50 meV left. The size correction (after Kumagai and Oba) uses a static permittivity of 8.8 to 10.1 by axis.", "Only the nearest neighbours are listed, so longer bonds may be left out.", "The remaining notes are on the crystal's structure and ground state.", "Ho is calculated as trivalent, with its 4f electrons held in the core, so their moment and levels are left out. Its PAW file is pslibrary's, regenerated with an added f projector that was set by agreement with VASP.", "The gap in r²SCAN is usually too narrow, but the 4f levels that are left out, above all Pr's and Tb's, can really lie inside a wide gap, and make the real one narrower still."], "caution": "Some of these results are doubtful; see the notes after them.", "values": {"host_band_gap_eV": 6.07, "stable_charges": null, "transition_levels": [{"charges": "+2/+1", "above_valence_band_eV": 1.36, "below_conduction_band_eV": 4.71}, {"charges": "+1/-1", "above_valence_band_eV": 3.34, "below_conduction_band_eV": 2.73}, {"charges": "-1/-2", "above_valence_band_eV": 4.09, "below_conduction_band_eV": 1.98}, {"charges": "-2/-5", "above_valence_band_eV": null, "below_conduction_band_eV": null}]}, "structure": {"origin_choice": 2, "cell": {"a": 7.027, "c": 6.264}, "sites": [["Ho", "4a", 0, 0.75, 0.125], ["As", "4b", 0, 0.25, 0.375], ["O", "16h", 0, 0.068, 0.1995]], "relaxed_in": "r²SCAN", "starting_structure": "a calculated one from the Materials Project"}, "ground_state": {"method": "r²SCAN", "program": "our DFT code", "energy_above_hull_meV_per_atom": 0, "magnetic_order_without_4f_moments": "none"}, "notes_on_the_results": {"notes": ["VASP then ran HSE06 on nine of the defect's structures and on the perfect cell, with the atoms held. Those are the states that were stable in r²SCAN or might become so, and the hybrid hasn't tested any other charge. The valence-band top is the perfect cell's highest level, moved by r²SCAN's step from its k-point to the true top, and the gap of 6.1 eV is HSE06's by our DFT code. The 4f electrons of Ho are held in the core, so any band edge, level or trapping that they would bring is left out.", "The study in r²SCAN has these doubts. The closed shell at a charge of −3 came out unstable beside a stable open one, from whose structure it wasn't started. So a lower form or spin of it may have been missed, and its energy and levels aren't settled. The hybrid ran only on its structures, so a level beside a charge of −3 isn't settled here either.", "As the Fermi level rises through the gap, the defect's charge seems to go from +2 to +1, then −1, then −2, then −5. (+2/+1) lies 1.36 eV above the valence-band top and 4.71 eV below the conduction-band bottom. (+1/−1) lies 3.34 eV above the valence-band top and 2.73 eV below the conduction-band bottom. It takes more than one electron at once, but there the charge 0 lies 0.09 eV higher, so near that a negative U isn't shown. (−1/−2) lies 4.09 eV above the valence-band top and 1.98 eV below the conduction-band bottom. (−2/−5) isn't settled, and came out 4.64 eV above the valence-band top and 1.43 eV below the conduction-band bottom. It takes more than one electron at once (negative U), and there the charge −3 lies 0.07 eV higher and −4 lies 0.31 eV higher.", "Counting from the valence-band top, the study from r²SCAN's energies, in the same gap, has (+3/+2) at 0.32 eV; (+2/+1) at 1.72 eV; (+1/0) at 3.13 eV; (0/−1) at 3.42 eV; (−1/−2) at 3.93 eV; (−2/−4) at 4.51 eV; (−4/−5) at 4.68 eV. Not all of that study's levels are settled.", "At a charge of −5, its 4 nearest O (at first 1.69 Å away) move about 0.15 Å outwards. At a charge of −2, with one unpaired electron and 91% of the atoms' spin on two O, one O atom nearby moves 1.6 Å, and then has 1 O at 1.35 Å. At a charge of −1, one O atom nearby moves 1.7 Å, into the empty site, and then has 2 O at 1.45 Å. At a charge of +1, one O atom nearby moves 1.8 Å, into the empty site, and then has 2 O at 1.42 to 1.51 Å, while one other O atom moves 1.6 Å, and 4 atoms have between them formed 3 O–O bonds of 1.40 to 1.51 Å. At a charge of +2, with one unpaired electron and 96% of the atoms' spin on four O, one O atom nearby moves 1.6 Å, into the empty site, and then has 1 O at 1.29 Å, while one other O atom moves 1.6 Å, and 4 atoms have between them formed 2 O–O bonds of 1.29 Å.", "At a charge of +3, HSE06 leaves a force of 1.6 eV/Å, net of any in the perfect cell, on an atom of a localised state that misses being stable by 0.30 eV, so that state might gain up to some tenths of an eV by relaxing.", "At a charge of −3 or above, the vacancy's holes can bond the anions around it in many ways. So further starting structures brought those anions together, or moved one towards the empty site. The most promising new structures, if any, were also relaxed in r²SCAN, and count where it finds them clearly lower. A still lower one isn't ruled out. At a charge of −5 the correction for the cell's size is 6.0 eV. It takes the charge as a point, and hasn't been tested here at so high a charge, so what rests on that state is less sure than usual.", "HSE06 often makes so wide a gap too narrow, by a few tenths of an eV or, in the widest, by over 2 eV, so levels may lie further from one edge or both than is given, and one just inside the true gap may be missed.", "The remaining notes are on the crystal's structure and ground state.", "Only estimates put some other structures of this formula higher, so one may still be lower. They rest partly on a stored DFT result in our DFT code's r²SCAN+rVV10, shifted by a fit to the scale of our DFT code's r²SCAN, and partly on a structure that a learned potential relaxed, and DFT didn't."], "on_the_method": {"known_error": "This sort of defect wasn't checked systematically, but donors' levels deeper than 0.1 eV were 0.3 eV from measured ones on average, and anion vacancies' 0.5 eV."}}, "run_times": {"this_property": ["Our DFT code, r²SCAN single point (12 atoms, 4×4×4 k-mesh): 6 s on 4 vCPUs (AMD EPYC).", "Our DFT code, HSE06 single point with band energies (12 atoms, 32 k-points, bands at 2 k-points): 26 s on 16 vCPUs (AMD EPYC).", "Our DFT code, r²SCAN single point with band energies (12 atoms, 5×5×5 k-mesh, bands at 4 k-points): 6 s on 4 vCPUs (AMD EPYC).", "Our DFT code, r²SCAN DFPT Γ-point phonons, permittivity and Born charges with their ground state (12 atoms, 4×4×4 k-mesh, 4×4×4 k-mesh for the field's response in a reduced basis, 8×8×8 k-mesh for the sum of the electric susceptibility): 3.0 min on 16 vCPUs (AMD EPYC).", "pydefect, finite-size charge corrections, 82 runs: 2 to 3 s each on 4 vCPUs, summing to 3.3 min.", "Its runs, timed or not, include those on the perfect crystal, and the semilocal search for the defect's structures."]}}